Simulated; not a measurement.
{"series": "P in place of Al at the interfaces of NiAl (CsCl type)", "what_changes": "the other material or the faces that meet", "about": "These values are gathered from the members' own records, and the series may have further members that aren't given here. A pair of members is compared in the methods that have both. The methods disagree on it if two put it in opposite orders, each by more than any stated margin, and it's otherwise too close to tell if one is within that margin. Signs are counted likewise. A percentage is null where the mean size is within the margin. Agreement between methods doesn't show that they're right.", "quantities": [{"quantity": "segregation energy, in eV: the guest's lowest form at the interface less its lowest in the bulk, so negative where it's bound", "methods_and_checks": [{"for": ["coincidence interface of NiAl(110) with two sheets of graphene"], "about": "r²SCAN+rVV10 relaxations, from a learned potential's search, with the other methods as single points on those structures, scaled to their own lattices. They're at 0 K, with one guest in a small periodic cell. A guest is kept to its named sort of site, in the bulk too, though it may prefer another. In our tests on 6 cases at interfaces, twice the area moved the lowest segregation energy by 0.04 eV on average (8% of the mean size, and at most 0.11 eV), and the change in the work of separation by 0.07 eV on average (8% of the mean size, and at most 0.18 eV). Harder searches on other potentials found a form over 0.05 eV lower, in the bulk or at the interface, in none of 20 random cases, and on the faces in 4 of 20. None of those tests had a compound wire or SiO2. Too few measurements could be compared to pass or fail our segregation energies at interfaces. Against the only one, a loosely measured enthalpy at Al's interface with Al₂O₃, r²SCAN bound the guest too weakly, by 57% of the measured size."}, {"for": ["coincidence interface of NiAl(110) with Si-terminated 3C-SiC(111)", "coincidence interface of NiAl(110) with Ru(0001)", "coincidence interface of NiAl(110) with bcc Ta(110)", "coincidence interface of NiAl(110) with N-terminated wurtzite AlN(000-1)", "coincidence interface of NiAl(110) with Ta-terminated WC-type TaN(0001)", "coincidence interface of NiAl(110) with O-terminated α-quartz SiO2(0001)"], "about": "r²SCAN relaxations, from a learned potential's search, with the other methods as single points on those structures, scaled to their own lattices. They're at 0 K, with one guest in a small periodic cell. A guest is kept to its named sort of site, in the bulk too, though it may prefer another. In our tests on 6 cases at interfaces, twice the area moved the lowest segregation energy by 0.04 eV on average (8% of the mean size, and at most 0.11 eV), and the change in the work of separation by 0.07 eV on average (8% of the mean size, and at most 0.18 eV). Harder searches on other potentials found a form over 0.05 eV lower, in the bulk or at the interface, in none of 20 random cases, and on the faces in 4 of 20. None of those tests had a compound wire or SiO2. Too few measurements could be compared to pass or fail our segregation energies at interfaces. Against the only one, a loosely measured enthalpy at Al's interface with Al₂O₃, r²SCAN bound the guest too weakly, by 57% of the measured size."}], "members": [{"member": "coincidence interface of NiAl(110) with two sheets of graphene", "r²SCAN+rVV10": -1.13, "rev-vdW-DF2": -0.98, "RPBE+D4": -0.94}, {"member": "coincidence interface of NiAl(110) with Si-terminated 3C-SiC(111)", "r²SCAN": -1.26, "PBEsol": -1.04, "RPBE": -1.05}, {"member": "coincidence interface of NiAl(110) with Ru(0001)", "r²SCAN": -0.67, "PBEsol": -0.58, "RPBE": -0.59}, {"member": "coincidence interface of NiAl(110) with bcc Ta(110)", "r²SCAN": -0.75, "PBEsol": -0.69, "RPBE": -0.66}, {"member": "coincidence interface of NiAl(110) with N-terminated wurtzite AlN(000-1)", "note": "The clean interface already has Ni on a site of the crystal's Al (2.8 Å from the plane). Sites here are named by their atoms in the clean cell. So a guest or vacancy in such an atom's place is really on the other sublattice, and its binding includes that antisite's removal, while the other element in its place restores the crystal's order.", "r²SCAN": -1.16, "PBEsol": -0.82, "RPBE": -1.08}, {"member": "coincidence interface of NiAl(110) with Ta-terminated WC-type TaN(0001)", "r²SCAN": -1.7, "PBEsol": -1.55, "RPBE": -1.52}, {"member": "coincidence interface of NiAl(110) with O-terminated α-quartz SiO2(0001)", "note": "The clean interface already has Ni on sites of the crystal's Al (1.3 to 1.6 Å from the plane). Sites here are named by their atoms in the clean cell. So a guest or vacancy in such an atom's place is really on the other sublattice, and its binding includes that antisite's removal, while the other element in its place restores the crystal's order.", "r²SCAN": -1.46, "PBEsol": -1.22, "RPBE": -1.3}], "agreement": {"margin": 0.05, "all methods": {"on_each_member's_sign": {"agree": 7, "disagree": 0}, "on_each_pair's_order": {"agree": 14, "disagree": 0, "too_close_to_tell": 1}}, "PBEsol against r²SCAN": {"on_each_member's_sign": {"agree": 6, "disagree": 0}, "on_each_pair's_order": {"agree": 15, "disagree": 0}, "mean_difference": 0.183, "mean_absolute_difference_as_percent_of_the_mean_size": 15.7, "mean_absolute_difference_in_changes_between_members_as_percent_of_their_mean_size": 26.0}, "RPBE against r²SCAN": {"on_each_member's_sign": {"agree": 6, "disagree": 0}, "on_each_pair's_order": {"agree": 14, "disagree": 0, "too_close_to_tell": 1}, "mean_difference": 0.133, "mean_absolute_difference_as_percent_of_the_mean_size": 11.4, "mean_absolute_difference_in_changes_between_members_as_percent_of_their_mean_size": 13.8}}}, {"quantity": "change in the ideal work of separation, in eV for each guest, when the interface is parted into two free faces, with the guest on the face of the wire", "methods_and_checks": [{"for": ["coincidence interface of NiAl(110) with two sheets of graphene"], "about": "r²SCAN+rVV10 relaxations, from a learned potential's search, with the other methods as single points on those structures, scaled to their own lattices. They're at 0 K, with one guest in a small periodic cell. A guest is kept to its named sort of site, in the bulk too, though it may prefer another. In our tests on 6 cases at interfaces, twice the area moved the lowest segregation energy by 0.04 eV on average (8% of the mean size, and at most 0.11 eV), and the change in the work of separation by 0.07 eV on average (8% of the mean size, and at most 0.18 eV). Harder searches on other potentials found a form over 0.05 eV lower, in the bulk or at the interface, in none of 20 random cases, and on the faces in 4 of 20. None of those tests had a compound wire or SiO2. This sort missed its lab check, of the sign of a guest's effect on adhesion. With the guest in the lowest form that counted on either face, r²SCAN (in some cases r²SCAN+rVV10) had the right sign in 12 of 13 cases where it lowers a measured adhesion, and in 6 of 11 where it raises one (3 of 11 before we found values on oxides' faces unsound, and stopped counting them). With the guest kept on the wire's face those were 9 of 13 and 9 of 11. Most of the measurements are loose, and a bare face can be far more reactive than a real one."}, {"for": ["coincidence interface of NiAl(110) with Si-terminated 3C-SiC(111)", "coincidence interface of NiAl(110) with Ru(0001)", "coincidence interface of NiAl(110) with N-terminated wurtzite AlN(000-1)", "coincidence interface of NiAl(110) with Ta-terminated WC-type TaN(0001)", "coincidence interface of NiAl(110) with O-terminated α-quartz SiO2(0001)"], "about": "r²SCAN relaxations, from a learned potential's search, with the other methods as single points on those structures, scaled to their own lattices. They're at 0 K, with one guest in a small periodic cell. A guest is kept to its named sort of site, in the bulk too, though it may prefer another. In our tests on 6 cases at interfaces, twice the area moved the lowest segregation energy by 0.04 eV on average (8% of the mean size, and at most 0.11 eV), and the change in the work of separation by 0.07 eV on average (8% of the mean size, and at most 0.18 eV). Harder searches on other potentials found a form over 0.05 eV lower, in the bulk or at the interface, in none of 20 random cases, and on the faces in 4 of 20. None of those tests had a compound wire or SiO2. This sort missed its lab check, of the sign of a guest's effect on adhesion. With the guest in the lowest form that counted on either face, r²SCAN (in some cases r²SCAN+rVV10) had the right sign in 12 of 13 cases where it lowers a measured adhesion, and in 6 of 11 where it raises one (3 of 11 before we found values on oxides' faces unsound, and stopped counting them). With the guest kept on the wire's face those were 9 of 13 and 9 of 11. Most of the measurements are loose, and a bare face can be far more reactive than a real one."}], "members": [{"member": "coincidence interface of NiAl(110) with two sheets of graphene", "r²SCAN+rVV10": 0.03, "rev-vdW-DF2": 0.02, "RPBE+D4": 0.0}, {"member": "coincidence interface of NiAl(110) with Si-terminated 3C-SiC(111)", "note": "In r²SCAN, PBEsol and RPBE, on the faces, the cell without the guest is magnetic, and the guest can change its moments. ", "r²SCAN": 0.14, "PBEsol": 0.09, "RPBE": 0.0}, {"member": "coincidence interface of NiAl(110) with Ru(0001)", "note": "The clean NiAl parts more easily within itself, so this isn't where the joint would break, and its own atoms may also gain by staying on the other face.", "r²SCAN": -0.44, "PBEsol": -0.36, "RPBE": -0.46}, {"member": "coincidence interface of NiAl(110) with N-terminated wurtzite AlN(000-1)", "note": "In r²SCAN, PBEsol and RPBE, on the faces, the cell without the guest is magnetic, and the guest can change its moments. The clean NiAl parts more easily within itself, so this isn't where the joint would break, and its own atoms may also gain by staying on the other face. The clean interface already has Ni on a site of the crystal's Al (2.8 Å from the plane). Sites here are named by their atoms in the clean cell. So a guest or vacancy in such an atom's place is really on the other sublattice, and its binding includes that antisite's removal, while the other element in its place restores the crystal's order.", "r²SCAN": -0.73, "PBEsol": -0.78, "RPBE": -0.7}, {"member": "coincidence interface of NiAl(110) with Ta-terminated WC-type TaN(0001)", "note": "In r²SCAN, on the faces, the cell without the guest is magnetic, which may be an artefact. The clean NiAl parts more easily within itself, so this isn't where the joint would break, and its own atoms may also gain by staying on the other face.", "r²SCAN": 0.56, "PBEsol": 0.59, "RPBE": 0.46}, {"member": "coincidence interface of NiAl(110) with O-terminated α-quartz SiO2(0001)", "note": "In r²SCAN, PBEsol and RPBE, on the faces, the cell without the guest is magnetic, and the guest can change its moments. The clean NiAl parts more easily within itself, so this isn't where the joint would break, and its own atoms may also gain by staying on the other face. So its faces are metastable, and the value of a guest that disturbs them is unsure by up to about 1.0 eV. The bare oxygen-rich face is far more reactive than a real one, and the lowest way of pairing its oxygens wasn't searched for. The clean interface already has Ni on sites of the crystal's Al (1.3 to 1.6 Å from the plane). Sites here are named by their atoms in the clean cell. So a guest or vacancy in such an atom's place is really on the other sublattice, and its binding includes that antisite's removal, while the other element in its place restores the crystal's order.", "r²SCAN": -1.04, "PBEsol": -0.88, "RPBE": -1.09}], "agreement": {"margin": 0.05, "all methods": {"on_each_member's_sign": {"agree": 4, "disagree": 0, "too_close_to_tell": 2}, "on_each_pair's_order": {"agree": 10, "disagree": 0}}, "PBEsol against r²SCAN": {"on_each_member's_sign": {"agree": 5, "disagree": 0}, "on_each_pair's_order": {"agree": 10, "disagree": 0}, "mean_difference": 0.034, "mean_absolute_difference_as_percent_of_the_mean_size": 12.7, "mean_absolute_difference_in_changes_between_members_as_percent_of_their_mean_size": 13.5}, "RPBE against r²SCAN": {"on_each_member's_sign": {"agree": 4, "disagree": 0, "too_close_to_tell": 1}, "on_each_pair's_order": {"agree": 10, "disagree": 0}, "mean_difference": -0.056, "mean_absolute_difference_as_percent_of_the_mean_size": 11.7, "mean_absolute_difference_in_changes_between_members_as_percent_of_their_mean_size": 10.3}}}, {"quantity": "change in the ideal work of separation, in eV for each guest, when the interface is parted into two free faces, with the guest on the face of the other material", "methods_and_checks": ["r²SCAN relaxations, from a learned potential's search, with the other methods as single points on those structures, scaled to their own lattices. They're at 0 K, with one guest in a small periodic cell. A guest is kept to its named sort of site, in the bulk too, though it may prefer another. In our tests on 6 cases at interfaces, twice the area moved the lowest segregation energy by 0.04 eV on average (8% of the mean size, and at most 0.11 eV), and the change in the work of separation by 0.07 eV on average (8% of the mean size, and at most 0.18 eV). Harder searches on other potentials found a form over 0.05 eV lower, in the bulk or at the interface, in none of 20 random cases, and on the faces in 4 of 20. None of those tests had a compound wire or SiO2. This sort missed its lab check, of the sign of a guest's effect on adhesion. With the guest in the lowest form that counted on either face, r²SCAN (in some cases r²SCAN+rVV10) had the right sign in 12 of 13 cases where it lowers a measured adhesion, and in 6 of 11 where it raises one (3 of 11 before we found values on oxides' faces unsound, and stopped counting them). With the guest kept on the wire's face those were 9 of 13 and 9 of 11. Most of the measurements are loose, and a bare face can be far more reactive than a real one."], "members": [{"member": "coincidence interface of NiAl(110) with Si-terminated 3C-SiC(111)", "note": "In r²SCAN, PBEsol and RPBE, on the faces, the cell without the guest is magnetic, and the guest can change its moments. ", "r²SCAN": 0.64, "PBEsol": 0.49, "RPBE": -0.07}, {"member": "coincidence interface of NiAl(110) with Ru(0001)", "note": "The clean NiAl parts more easily within itself, so this isn't where the joint would break, and its own atoms may also gain by staying on the other face.", "r²SCAN": -0.02, "PBEsol": 0.24, "RPBE": -0.36}, {"member": "coincidence interface of NiAl(110) with Ta-terminated WC-type TaN(0001)", "note": "In r²SCAN, on the faces, the cell without the guest is magnetic, which may be an artefact. The clean NiAl parts more easily within itself, so this isn't where the joint would break, and its own atoms may also gain by staying on the other face.", "r²SCAN": 0.45, "PBEsol": 0.81, "RPBE": -0.01}], "agreement": {"margin": 0.05, "all methods": {"on_each_member's_sign": {"agree": 0, "disagree": 2, "too_close_to_tell": 1}, "on_each_pair's_order": {"agree": 2, "disagree": 1}}, "PBEsol against r²SCAN": {"on_each_member's_sign": {"agree": 2, "disagree": 0, "too_close_to_tell": 1}, "on_each_pair's_order": {"agree": 2, "disagree": 1}, "mean_difference": 0.157, "mean_absolute_difference_as_percent_of_the_mean_size": 69.4, "mean_absolute_difference_in_changes_between_members_as_percent_of_their_mean_size": 77.3}, "RPBE against r²SCAN": {"on_each_member's_sign": {"agree": 0, "disagree": 1, "too_close_to_tell": 2}, "on_each_pair's_order": {"agree": 2, "disagree": 1}, "mean_difference": -0.503, "mean_absolute_difference_as_percent_of_the_mean_size": 136.0, "mean_absolute_difference_in_changes_between_members_as_percent_of_their_mean_size": 56.1}}}]}